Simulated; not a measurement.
{"formula": "K2InP2S7", "space_group": "C2/m", "property": "orbital make-up of the electronic states", "method": {"name": "r²SCAN+rVV10, with Löwdin's projections of the states", "program": "our DFT code", "known_error": "In our tests on 61 crystals, our DFT code and VASP agreed within 0.05 eV on a centre and 1 point on a share nine times in ten, but another choice of orbitals often changes a share by 10 to 60% of itself, and typically moves a centre by 0.1 eV, or by 0.3 for an early metal's d and 0.7 for a metal's p."}, "notes": ["Our DFT code projects the states on free atoms' orbitals, made orthogonal by Löwdin's method, and our own script averages over energy, so counts and shares are approximate.", "A shell's centre is the mean energy of the middle 80% of its filled states, over all its element's atoms, and its marks are the means around their 10% and 90% points. Its count includes its share of the bonds, so a formally empty shell has one too.", "Energies are from the valence-band top, and states are counted down to −17 eV. A shell may have gaps between its marks, so its centre is a mean and needn't be a level. Weight in a distant band can pull a mark far out, and the centre too.", "The shares of the highest filled and the lowest empty state are means over any states that are degenerate with them. Those within 0.3 eV can differ, since a flatter band nearby can outweigh that state.", "The rest of the states lies in shells that aren't named, such as most elements' outer s, or in no orbital, as between the atoms. Most metals' empty p shells aren't projected on, so their neighbours' counts and shares take in part of that weight.", "These states are calculated without spin–orbit coupling, which would split In 5p.", "The remaining notes are on the crystal's structure and ground state.", "The gap in r²SCAN+rVV10 is typically 20 to 30% too narrow, by our tests."], "values": {"filled_shells": {"K 3p": {"electrons_per_atom": 6.0, "centre_eV": -12.88, "lower_mark_eV": -13.1, "upper_mark_eV": -12.6}, "In 5s": {"electrons_per_atom": 0.9, "centre_eV": -6.15, "lower_mark_eV": -12.6, "upper_mark_eV": -3.7}, "In 5p": {"electrons_per_atom": 1.6, "centre_eV": null, "lower_mark_eV": null, "upper_mark_eV": -1.8}, "P 3p": {"electrons_per_atom": 2.9, "centre_eV": null, "lower_mark_eV": null, "upper_mark_eV": -3.3}, "S 3p": {"electrons_per_atom": 4.6, "centre_eV": -2.15, "lower_mark_eV": -5.7, "upper_mark_eV": -0.4}}, "shares_within_0.3_eV_of_the_valence_band_top_percent": {"S 3p": 96, "P 3p": 1, "the rest": 3}, "shares_within_0.3_eV_of_the_conduction_band_bottom_percent": {"S 3p": 39, "In 5s": 34, "P 3p": 6, "In 5p": 1, "the rest": 19}, "shares_of_the_highest_filled_state_percent": {"S 3p": 98, "P 3p": 1, "the rest": 2}, "shares_of_the_lowest_empty_state_percent": {"S 3p": 41, "In 5s": 33, "P 3p": 8, "the rest": 19}}, "structure": {"cell": {"a": 14.069, "b": 10.632, "c": 8.605, "beta": 109.15}, "sites": [["K", "8j", 0.1713, 0.2157, 0.6592], ["In", "4g", 0, 0.3116, 0], ["P", "4i", 0.0625, 0, 0.9419], ["P", "4i", 0.3893, 0, 0.6801], ["S", "4i", 0.006, 0, 0.6989], ["S", "4i", 0.267, 0, 0.4805], ["S", "4i", 0.3575, 0, 0.9032], ["S", "8j", 0.029, 0.3378, 0.3077], ["S", "8j", 0.1467, 0.1563, 0.0374]], "relaxed_in": "r²SCAN+rVV10", "starting_structure": "a measured one from the Crystallography Open Database"}, "ground_state": {"method": "r²SCAN+rVV10", "program": "our DFT code", "energy_above_hull_meV_per_atom": 0, "magnetic_order": "none"}, "notes_on_the_results": {"notes": ["Part of In 5p lies far down, among the s bands, which pull its lower mark down to −14.4 eV, and can pull its centre too, which comes out at −6.12 eV, so neither is given as a value.", "Part of P 3p lies far down, among the s bands, which pull its lower mark down to −12.8 eV, and can pull its centre too, which comes out at −7.14 eV, so neither is given as a value.", "The highest energy at which K 3p holds most of the states is −12.72 eV, with no empty range between that and the next filled states."]}, "run_times": {"this_property": ["Our DFT code, r²SCAN+rVV10 single point with density of states (24 atoms, 3×3×3 k-mesh, 7×7×7 k-mesh for the density of states): 65 s on 16 vCPUs (AMD EPYC)."]}}